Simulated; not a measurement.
{"formula": "C30H18N4", "space_group": "P-1", "property": "electric field gradients and quadrupole couplings", "method": {"name": "r²SCAN+rVV10", "program": "dft", "known_error": "In our tests on 74 crystals, 83 quadrupole couplings of various elements lay typically 10% from the measured ones, and within 25% four times in five, though small ones can be far off."}, "notes": ["The gradients are for atoms at rest. Vzz is the tensor's principal value of largest size. A coupling is the size of eQVzz/h, for the isotope's tabulated quadrupole moment Q (Stone, IAEA, INDC(NDS)-0833, 2021). A site's number counts its element's sites in the structure's order.", "Our tests had no ²H, and no ¹⁴N in a molecule. Where water or a CH₃, NH₃ or NH₄ group turns, a measured coupling is an average, and can be far smaller."], "caution": "Some of these results are doubtful; see the notes after them.", "structure": {"cell": {"a": 6.616, "b": 8.92, "c": 9.233, "alpha": 105.47, "beta": 100.3, "gamma": 95.28}, "sites": [["C", "2i", 0.0109, 0.1464, 0.4753], ["C", "2i", 0.0346, 0.98, 0.652], ["C", "2i", 0.0478, 0.1348, 0.6294], ["C", "2i", 0.0683, 0.9539, 0.8071], ["C", "2i", 0.0953, 0.2748, 0.749], ["C", "2i", 0.1074, 0.4225, 0.7177], ["C", "2i", 0.1399, 0.2904, 0.9084], ["C", "2i", 0.3741, 0.7024, 0.1487], ["C", "2i", 0.3972, 0.8588, 0.1495], ["C", "2i", 0.3999, 0.6622, 0.2859], ["C", "2i", 0.451, 0.7791, 0.4273], ["C", "2i", 0.447, 0.9801, 0.2882], ["C", "2i", 0.4748, 0.94, 0.4291], ["C", "2i", 0.4792, 0.7427, 0.5705], ["C", "2i", 0.4711, 0.1422, 0.2932], ["H", "2i", 0.0448, -0.0039, 0.1286], ["H", "2i", 0.0186, 0.2626, 0.4588], ["H", "2i", 0.0536, 0.8285, 0.7956], ["H", "2i", 0.222, 1.0103, 0.8752], ["H", "2i", 0.3343, 0.6106, 0.0401], ["H", "2i", 0.3752, 0.8881, 0.0416], ["H", "2i", 0.3775, 0.5393, 0.2827], ["H", "2i", 0.4566, 0.6202, 0.5686], ["H", "2i", 0.4483, 0.1729, 0.186], ["N", "2i", 0.1193, 0.5446, 0.6956], ["N", "2i", 0.1811, 0.3153, 0.0409]], "relaxed_in": "r²SCAN+rVV10", "starting_structure": "a measured one from the Crystallography Open Database"}, "values": {"sites": {"C1": {"Vzz_1e21_V_per_m2": 2.8, "asymmetry": 0.45}, "C2": {"Vzz_1e21_V_per_m2": 3.07, "asymmetry": 0.51}, "C3": {"Vzz_1e21_V_per_m2": 3.48, "asymmetry": 0.26}, "C4": {"Vzz_1e21_V_per_m2": 1.1, "asymmetry": 0.82}, "C5": {"Vzz_1e21_V_per_m2": 1.29, "asymmetry": 0.27}, "C6": {"Vzz_1e21_V_per_m2": -3.2, "asymmetry": 0.06}, "C7": {"Vzz_1e21_V_per_m2": -3.22, "asymmetry": 0.04}, "C8": {"Vzz_1e21_V_per_m2": 3.25, "asymmetry": 0.06}, "C9": {"Vzz_1e21_V_per_m2": 2.6, "asymmetry": 0.28}, "C10": {"Vzz_1e21_V_per_m2": 3.02, "asymmetry": 0.08}, "C11": {"Vzz_1e21_V_per_m2": 2.89, "asymmetry": 0.16}, "C12": {"Vzz_1e21_V_per_m2": 3.0, "asymmetry": 0.12}, "C13": {"Vzz_1e21_V_per_m2": 2.65, "asymmetry": 0.03}, "C14": {"Vzz_1e21_V_per_m2": 3.04, "asymmetry": 0.34}, "C15": {"Vzz_1e21_V_per_m2": 2.78, "asymmetry": 0.37}, "H1": {"Vzz_1e21_V_per_m2": 2.8, "asymmetry": 0.03, "isotope": "2H", "quadrupole_coupling_size_MHz": 0.193, "highest_NQR_line_MHz": 0.147}, "H2": {"Vzz_1e21_V_per_m2": 2.73, "asymmetry": 0.1, "isotope": "2H", "quadrupole_coupling_size_MHz": 0.189, "highest_NQR_line_MHz": 0.146}, "H3": {"Vzz_1e21_V_per_m2": 2.72, "asymmetry": 0.06, "isotope": "2H", "quadrupole_coupling_size_MHz": 0.188, "highest_NQR_line_MHz": 0.143}, "H4": {"Vzz_1e21_V_per_m2": 2.81, "asymmetry": 0.04, "isotope": "2H", "quadrupole_coupling_size_MHz": 0.194, "highest_NQR_line_MHz": 0.147}, "H5": {"Vzz_1e21_V_per_m2": 2.9, "asymmetry": 0.05, "isotope": "2H", "quadrupole_coupling_size_MHz": 0.2, "highest_NQR_line_MHz": 0.152}, "H6": {"Vzz_1e21_V_per_m2": 2.89, "asymmetry": 0.06, "isotope": "2H", "quadrupole_coupling_size_MHz": 0.199, "highest_NQR_line_MHz": 0.153}, "H7": {"Vzz_1e21_V_per_m2": 2.84, "asymmetry": 0.06, "isotope": "2H", "quadrupole_coupling_size_MHz": 0.196, "highest_NQR_line_MHz": 0.15}, "H8": {"Vzz_1e21_V_per_m2": 2.9, "asymmetry": 0.07, "isotope": "2H", "quadrupole_coupling_size_MHz": 0.2, "highest_NQR_line_MHz": 0.154}, "H9": {"Vzz_1e21_V_per_m2": 2.85, "asymmetry": 0.07, "isotope": "2H", "quadrupole_coupling_size_MHz": 0.197, "highest_NQR_line_MHz": 0.151}, "N1": {"Vzz_1e21_V_per_m2": -8.21, "asymmetry": 0.18, "Vzz_axis": "towards a neighbouring C", "isotope": "14N", "quadrupole_coupling_size_MHz": 4.06, "highest_NQR_line_MHz": 3.23}, "N2": {"Vzz_1e21_V_per_m2": -8.14, "asymmetry": 0.14, "Vzz_axis": "towards a neighbouring C", "isotope": "14N", "quadrupole_coupling_size_MHz": 4.02, "highest_NQR_line_MHz": 3.16}}}, "ground_state": {"method": "r²SCAN+rVV10", "program": "dft", "energy_above_hull_meV_per_atom": 251, "magnetic_order": "none"}, "notes_on_the_results": {"notes": ["By Löwdin's projections, N1's p orbital along the axis of Vzz holds 1.49 electrons, and the two across it 1.09 each on average; N2's p orbital along the axis of Vzz holds 1.49 electrons, and the two across it 1.10 each on average. These counts move charge from anions to cations, so they compare only between sites with like neighbours, and to about 0.03 electron. In our tests such counts followed large changes of a gradient, but not always those of about 10%.", "Where the asymmetry is near 1, Vzz's sign and axis say little.", "The remaining notes are on the crystal's structure and ground state.", "Its volume ends 8% smaller than in the measured structure from which it began. The calculation leaves out thermal and zero-point expansion.", "In our tests on crystals of molecules, so narrow a gap in r²SCAN+rVV10 was typically 25 to 40% narrower than HSE06's, which may itself be too narrow."]}, "run_times": {"this_property": ["r²SCAN+rVV10 single point with electric field gradients (52 atoms, 96 k-points): 22 s on 16 vCPUs (AMD EPYC).", "r²SCAN+rVV10 single point (52 atoms, 96 k-points): 42 s on 16 vCPUs (AMD EPYC).", "Together these used 17 vCPU-minutes."]}}